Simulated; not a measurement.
{"formula": "CrH2C4PO4", "space_group": "Cmce", "property": "relaxed structure and formation energy", "method": {"name": "r²SCAN+rVV10", "program": "dft", "known_error": "On molecular and organic crystals with hydrogen in our tests, none with a Hubbard U, it put 14 formation energies 0.1 eV per atom below their measured enthalpies, and made volumes 5% too small, on average. Its competing phases and elements may have used any of our builds. Put on one zero, their energies agreed within 0.13 meV per atom in nine of ten, but about one magnetic run in fifty ended in another state."}, "notes": ["The hull is built from a list of measured and predicted phases of these elements, in the same method. Most of those were relaxed by a learned potential and then loosely by DFT, which in a few left the potential's cell as it was.", "In our tests the cohesive energies of 22 transition metals missed by 0.4 eV per atom on average, and a compound carries its elements' errors in proportion.", "The cohesive energy is relative to free atoms, and not to free molecules.", "A label such as H1 counts that element's sites, in the structure's order.", "Our list of phases has no other structure of this formula, so none was compared.", "In a crystal of molecules, the gap in r²SCAN+rVV10 was typically 35 to 45% narrower than by G₀W₀ in our tests."], "structure": {"cell": {"a": 12.115, "b": 11.292, "c": 9.523}, "sites": [["Cr", "8d", 0.1208, 0, 0], ["H", "8f", 0, 0.1713, 0.2271], ["H", "8f", 0, 0.2567, 0.0239], ["C", "16g", 0.1222, 0.0734, 0.8232], ["C", "16g", 0.2323, 0.1, 0.0628], ["P", "8f", 0, 0.1427, 0.0832], ["O", "16g", 0.1267, 0.1162, 0.7139], ["O", "16g", 0.1967, 0.1585, 0.3972]], "relaxed_in": "r²SCAN+rVV10", "before_relaxation": {"source": "a measured one from the Crystallography Open Database", "space_group": "Cmce", "cell": {"a": 12.255, "b": 11.595, "c": 9.72}, "sites": [["Cr", "8d", 0.1195, 0, 0], ["H", "8f", 0, 0.164, 0.213], ["H", "8f", 0, 0.244, 0.037], ["C", "16g", 0.121, 0.0738, 0.8257], ["C", "16g", 0.2321, 0.0993, 0.0625], ["P", "8f", 0, 0.1379, 0.0834], ["O", "16g", 0.1255, 0.1167, 0.7201], ["O", "16g", 0.1993, 0.1563, 0.4001]]}}, "values": {"formation_energy_eV_per_atom": -0.602, "energy_above_hull_meV_per_atom": 687, "cohesive_energy_eV_per_atom": 5.12, "band_gap_eV": 2.23, "gap_is_direct": true, "least_direct_gap_eV": 2.23, "density_g_per_cm3": 2.01, "volume_Å3_per_atom": 13.57, "magnetic_order": "none", "dimensions_of_bonding": 0, "is_polar": false, "nearest_neighbours_Å": {"C–O": 1.15, "H–P": 1.41, "Cr–C": 1.86}, "neighbours": {"Cr": "4 C (2 at 1.86 and 2 at 1.88 Å), 2 P at 2.32 Å and 1 Cr at 2.93 Å [CrC₄P₂ octahedron, angles 86 to 102°]", "H1 and H2": "1 P at 1.41 Å", "C1 and C2": "1 O at 1.15 Å and 1 Cr at 1.86 to 1.88 Å (O–C–Cr 177 to 178°)", "P": "2 H at 1.41 Å (100° apart) and 2 Cr at 2.32 Å (Cr–P–Cr 78°)", "O1 and O2": "1 C at 1.15 Å"}, "lowest_mixture_of_other_formulas": [{"formula": "CrPO4", "space_group": "Cmcm", "share_of_atoms": 0.5, "formation_energy_eV_per_atom": -2.471, "structure_is_from": "the Materials Project"}, {"formula": "C", "share_of_atoms": 0.292}, {"formula": "CH4", "space_group": "I-43m", "share_of_atoms": 0.208, "formation_energy_eV_per_atom": -0.258, "structure_is_from": "the Materials Project"}], "energy_above_that_mixture_meV_per_atom": 687}, "measured": ["Measured at 123 K: a = 12.255 Å, b = 11.595 Å and c = 9.720 Å (source paper unknown; COD 1518346). The relaxed volume is 5.7% smaller. In the measured cell, the relaxed fractional coordinates put every atom but H within 0.07 Å of its measured place, and every H within 0.20 Å. A measured place of H is often rough, above all where it was found with X-rays, which hardly see H and put it too near the atom that it is bonded to.", "Measured: volume 14.39 Å³/atom (123 K, diffraction)."], "notes_on_the_results": {"notes": ["DFT reaches this structure both by itself and after a learned potential has taken the relaxation's first steps. No distortion of lower symmetry was looked for, except any that an order of spins or orbitals brings, so the crystal may be unstable against one.", "Its volume ends 6% smaller than in the measured structure from which it began. The calculation leaves out thermal and zero-point expansion.", "The strongest bonds, judged by their lengths, form separate Cr₂H₄C₈P₂O₈ groups, and the shortest contact between those is H–O at 2.77 Å. Between atoms other than H it is O–O at 3.07 Å.", "The formation energy is relative to antiferromagnetic bcc Cr, H₂ molecules, graphite, black P (measured enthalpies usually start from red P or else from white P, which lies higher) and O₂ molecules.", "No moments survive from a start with parallel spins.", "The band gap is direct, at Γ."]}, "run_times": {"relaxation_and_ground_state": ["The learned potential PET-OMat, first guess at the structure, which DFT may not use (48 atoms): 29 s on 4 vCPUs (AMD EPYC).", "r²SCAN+rVV10 single point, 2 runs (48 atoms, 16 k-points, spin-polarised): 19 to 25 s each on 16 vCPUs.", "r²SCAN+rVV10 relaxation, 4 runs (48 atoms): from 6 s (16 k-points, 2 steps) to 63 s (16 k-points, 10 steps) on 16 vCPUs, summing to 1.8 min.", "r²SCAN+rVV10 single point with band energies, 2 runs (48 atoms, 16 k-points): 6 s (bands at 4 k-points) and 21 s (bands at 34 k-points) on 16 vCPUs (AMD EPYC).", "Together these used 50 vCPU-minutes."]}}